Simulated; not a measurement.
{"formula": "Ba2RhGe", "space_group": "R3m", "property": "Bader charges", "method": {"name": "r²SCAN+rVV10, with Bader's analysis of the density", "program": "our DFT code", "known_error": "In our tests on over 100 crystals, our DFT code's and VASP's mean charges of an element differed by 0.01 e in the median, and by about 0.3 e at most, in perchlorates, where our DFT code's match a calculation with all the electrons."}, "notes": ["Sites are numbered by element in the order of the structure's list, and are given only where an element's atoms differ by 0.05 e or more.", "A Bader charge is not an oxidation state: in a salt it's usually smaller, and in an alloy it also counts how the atoms share the space.", "Our own script averages the atoms' charges, and gives any maximum of the density on a bond between two like atoms of a non-metal or metalloid to those atoms.", "Electrons between the atoms, as in an electride, count as an atom's unless the density has a maximum there.", "The remaining notes are on the crystal's structure and ground state.", "r²SCAN+rVV10 can give a metal moments that are too large, or that the real one lacks, and can choose the wrong order."], "caution": "The crystal's structure or ground state is in some doubt; see the notes after the results.", "values": {"mean_charges_e": {"Ba": 0.82, "Rh": -1.06, "Ge": -0.58}, "charges_of_unlike_sites_e": {"Ba1": 0.75, "Ba2": 0.89}, "mean_basin_volumes_Å3": {"Ba": 46.4, "Rh": 27.1, "Ge": 24.6}}, "structure": {"cell": {"a": 4.369, "c": 26.231}, "sites": [["Ba", "3a", 0, 0, 0], ["Ba", "3a", 0, 0, 0.1648], ["Rh", "3a", 0, 0, 0.4159], ["Ge", "3a", 0, 0, 0.7491]], "relaxed_in": "r²SCAN+rVV10", "starting_structure": "a calculated one from the Alexandria database"}, "ground_state": {"method": "r²SCAN+rVV10", "program": "our DFT code", "energy_above_hull_meV_per_atom": 51, "magnetic_order": "antiferromagnetic"}, "notes_on_the_results": {"notes": ["The remaining notes are on the crystal's structure and ground state.", "In its magnetic order, a distortion strains the crystal by up to 1.5% and shifts atoms by up to 0.05 Å, which is averaged out in the structure that is given."]}, "run_times": {"this_property": ["Our DFT code, r²SCAN+rVV10 single point with Bader charges (8 atoms, 864 k-points, spin-polarised): 20 min on 16 vCPUs (Intel Xeon)."]}}